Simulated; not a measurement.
{"material": "amorphous Si₆₇C₃₃ at 2.599 g/cm³", "nominal_atomic_percent": {"C": 33.0, "Si": 67.0}, "how_its_cells_were_made": "Learned potentials (NEPs) cooled 6 melts of about 100 atoms (starting temperature 3100 to 3500 K) at 29 to 120 K/ps, at the stated density. Of several coolings of each, the amorphous one of lowest energy was annealed by the learned potential PET-MAD. The amorphous ones were 5 from the NEP fitted to PBEsol. VASP, in r²SCAN+rVV10 without spin, then relaxed each glass's atoms at 0 K. Springs hindered gas molecules from forming while it was hot. The density is an input. So fast a quench leaves far more dangling bonds than a real film has, and the composition may really crystallise or unmix.", "remarks": ["Some of these results are doubtful; see the notes after them."], "cell": "Number 5 of 5. One cell's values scatter about the glass's.", "atoms_in_the_cell": {"C": 33, "Si": 67}, "structure": {"method": "A learned potential's quench, last relaxed in r²SCAN+rVV10 by our DFT code.", "cubic_cell_side_angstrom": 11.333, "positions_angstrom": {"C": [[4.73, 9.0, 7.66], [4.97, 0.44, 9.11], [3.29, 1.15, 3.73], [1.14, 8.95, 5.04], [9.67, 6.89, 5.07], [8.61, 9.76, 2.26], [6.07, 0.09, 6.19], [4.97, 8.89, 4.62], [9.9, 7.05, 8.84], [2.38, 4.3, 7.51], [2.19, 1.73, 10.27], [8.04, 9.79, 5.1], [6.9, 7.47, 6.7], [10.82, 3.65, 2.98], [4.08, 0.57, 0.78], [4.31, 9.11, 10.66], [0.88, 6.83, 6.79], [3.44, 3.72, 1.11], [3.28, 0.62, 7.01], [5.99, 11.16, 3.0], [1.62, 10.05, 0.27], [1.41, 1.49, 1.87], [5.24, 6.06, 11.11], [3.02, 6.86, 8.95], [3.99, 6.32, 5.96], [2.48, 6.86, 0.71], [4.58, 6.24, 2.9], [6.38, 8.32, 1.57], [7.16, 8.1, 9.91], [1.36, 6.16, 3.68], [3.57, 9.33, 2.4], [1.73, 9.69, 8.38], [6.83, 10.85, 0.0]], "Si": [[8.92, 10.72, 8.41], [8.22, 7.93, 2.08], [1.81, 6.46, 10.31], [0.77, 1.79, 8.99], [7.28, 4.08, 2.03], [5.37, 4.82, 6.06], [1.91, 3.4, 11.2], [9.18, 10.56, 3.83], [9.69, 10.05, 0.8], [0.41, 1.7, 5.61], [6.63, 1.65, 2.54], [8.15, 6.48, 9.46], [8.49, 8.21, 5.97], [10.91, 5.82, 7.77], [6.47, 2.94, 10.6], [9.99, 3.08, 4.65], [9.49, 4.79, 2.26], [5.83, 2.07, 8.54], [7.33, 5.68, 7.16], [5.75, 7.89, 11.18], [11.02, 7.48, 10.29], [2.0, 3.4, 5.87], [7.54, 1.25, 0.41], [1.42, 0.79, 3.63], [3.0, 8.84, 0.67], [2.65, 2.76, 2.61], [3.68, 1.76, 5.51], [6.88, 10.14, 1.73], [1.17, 4.27, 3.75], [3.96, 5.64, 1.17], [10.52, 0.36, 9.73], [0.32, 7.12, 4.99], [9.87, 8.69, 7.73], [5.96, 2.03, 6.06], [0.0, 2.59, 1.44], [4.2, 11.19, 2.54], [3.45, 1.48, 8.81], [0.44, 9.37, 1.63], [9.44, 5.16, 6.01], [7.92, 11.28, 6.3], [2.58, 6.16, 7.23], [1.0, 4.18, 8.8], [9.82, 1.07, 0.48], [5.02, 8.1, 2.84], [8.46, 6.3, 3.72], [4.81, 10.87, 7.43], [5.04, 10.92, 10.78], [6.13, 7.93, 8.36], [0.64, 9.76, 9.99], [0.99, 7.02, 1.94], [8.3, 1.51, 4.43], [4.71, 6.02, 9.27], [7.99, 9.77, 10.31], [0.25, 10.14, 3.87], [1.54, 0.19, 7.41], [4.84, 2.35, 0.92], [6.92, 5.11, 11.21], [0.8, 8.74, 6.98], [2.25, 0.53, 0.44], [3.2, 6.54, 4.2], [4.19, 3.91, 8.02], [5.1, 7.87, 6.12], [6.19, 10.31, 4.66], [3.4, 8.75, 8.93], [2.99, 8.82, 4.17], [10.13, 6.7, 1.03], [6.13, 5.32, 3.73]]}}, "density": {"method": "It's an input.", "g_per_cm3": 2.6}, "pressure": {"method": "The static pressure at that density, in r²SCAN+rVV10 by our DFT code.", "known_error": "It was within 1.5 GPa of VASP's in 19 films. It depends on the quench, and isn't a prediction of a deposited film's stress.", "gpa": -4.3}, "thermal_conductivity": {"method": "Calculated by the harmonic theory of Allen and Feldman, in r²SCAN+rVV10 without spin, by our plane-wave PAW DFT code. That relaxed the cell's atoms again at its volume, to 0.003 eV/Å, and found its force constants by perturbation theory, at 500 eV and the k-point (¼, ¼, ¼). They were interpolated to 4×4×4 wavevectors. The long-ranged forces of the Born charges are left out in this cell, where the filled and empty levels at that k-point, which may be a defect's, lie within 0.5 eV, and the levels there are smeared by 0.05 eV. A mode's diffusivity sums its couplings to the others by the heat flux, and we gave that sum's delta function a Gaussian's standard deviation of 1.4 meV, which is four spacings of the lower half of the modes. The modes have Bose–Einstein statistics, and the structure is frozen at every temperature. Anharmonicity, the long free paths of sound waves, any electrons' heat and a film's interfaces are left out.", "known_error": "It failed its check, and can read far too low. For 17 films of silicon nitride, silicon and carbon at room temperature, it gave a median 0.7 of the measured value, and 0.4 to 1.0 for eight in ten. It told them apart no better than one constant does. Hydrogenated silicon came out at a third of the measured value, and a bulk diamond-like carbon at under a tenth. Three carbon films read 0.8 to 1.5 at room temperature, and 0.4 to 0.9 at 100 K.", "cautions": ["Some of these results are doubtful; see the notes after them."], "at_300_k_w_per_m_k": 0.909, "along_x_y_and_z_at_300_k_w_per_m_k": [0.9, 0.775, 1.05], "by_temperature_w_per_m_k": {"100 K": 0.435, "150 K": 0.641, "200 K": 0.772, "250 K": 0.854, "300 K": 0.909, "400 K": 0.972, "500 K": 1.01, "600 K": 1.03}, "notes_on_the_results": {"cautions": ["In this cell, halving or doubling the Gaussian changes the value at 100 K by 16%."]}}, "notes_on_the_results": {"remarks": ["1 of the 6 melts ended with crystallites or stacked layers, and is left out."]}, "run_times": ["r²SCAN+rVV10 relaxation, perturbation theory and Allen–Feldman sums in our DFT code (100 atoms): 587 s on 16 vCPUs (AMD EPYC)."]}